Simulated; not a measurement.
{"series": "Pt on Ga's site in different crystals, at a charge of −1, as a scatterer of heat", "what_changes": "the host, in order of its own conductivity", "about": "These values are gathered from the members' own records, and the series may have further members that aren't given here. A pair of members is compared in the methods that have both. The methods disagree on it if two put it in opposite orders, each by more than any stated margin, and it's otherwise too close to tell if one is within that margin. Signs are counted likewise. A percentage is null where the mean size is within the margin. Agreement between methods doesn't show that they're right.", "quantities": [{"quantity": "the thermal resistivity that 1e20 defects per cm³ add at 300 K, in m K/kW", "methods_and_checks": ["Each value is from VASP's force constants in that method, our T-matrix for one defect, and phono3py's Boltzmann equation, with our own sum over the three lowest branches. HSE06 and PBEsol take part of their force constants from r²SCAN, so the three aren't independent. Scattering by free carriers is left out, and for dopants that give them the measured added resistivity is typically four times r²SCAN's. For other impurities r²SCAN's is typically off by a factor of 1.6, either way. Both missed our pass mark of 1.5. Defects nearly always lower the conductivity, so the tally of signs says little here."], "members": [{"member": "ordered InGaZnO4", "note": "In r²SCAN the guest has moved 0.5 Å off the site of the Ga that it replaces, so it isn't a plain substitution.", "r²SCAN": 16.4, "HSE06": 14.4, "PBEsol": 16.9}, {"member": "GaAs", "note": "It's rough in r²SCAN and HSE06, for a reason that its own record gives.", "r²SCAN": 27.5, "HSE06": 26.4}, {"member": "GaN", "r²SCAN": 11.5, "HSE06": 11.8, "PBEsol": 12.4}], "agreement": {"all methods": {"on_each_member's_sign": {"agree": 3, "disagree": 0}, "on_each_pair's_order": {"agree": 3, "disagree": 0}}, "HSE06 against r²SCAN": {"on_each_member's_sign": {"agree": 3, "disagree": 0}, "on_each_pair's_order": {"agree": 3, "disagree": 0}, "mean_difference": -0.933, "mean_absolute_difference_as_percent_of_the_mean_size": 6.1, "mean_absolute_difference_in_changes_between_members_as_percent_of_their_mean_size": 14.4}, "PBEsol against r²SCAN": {"on_each_member's_sign": {"agree": 2, "disagree": 0}, "on_each_pair's_order": {"agree": 1, "disagree": 0}, "mean_difference": 0.7, "mean_absolute_difference_as_percent_of_the_mean_size": 5.0, "mean_absolute_difference_in_changes_between_members_as_percent_of_their_mean_size": 8.2}}}, {"quantity": "the fall in the conductivity, as a mean over directions, at 300 K with 1e20 defects per cm³, in per cent", "methods_and_checks": ["Each value is from VASP's force constants in that method, our T-matrix for one defect, and phono3py's Boltzmann equation, with our own sum over the three lowest branches. HSE06 and PBEsol take part of their force constants from r²SCAN, so the three aren't independent. Scattering by free carriers is left out, and for dopants that give them the measured added resistivity is typically four times r²SCAN's. For other impurities r²SCAN's is typically off by a factor of 1.6, either way. Both missed our pass mark of 1.5. Defects nearly always lower the conductivity, so the tally of signs says little here."], "members": [{"member": "ordered InGaZnO4", "note": "In r²SCAN the guest has moved 0.5 Å off the site of the Ga that it replaces, so it isn't a plain substitution.", "r²SCAN": 28.8, "HSE06": 26.9, "PBEsol": 28.3}, {"member": "GaAs", "note": "It's rough in r²SCAN and HSE06, for a reason that its own record gives.", "r²SCAN": 54.2, "HSE06": 55.4}, {"member": "GaN", "r²SCAN": 73.1, "HSE06": 73.5, "PBEsol": 73.3}], "agreement": {"margin": 1.0, "all methods": {"on_each_member's_sign": {"agree": 3, "disagree": 0}, "on_each_pair's_order": {"agree": 3, "disagree": 0}}, "HSE06 against r²SCAN": {"on_each_member's_sign": {"agree": 3, "disagree": 0}, "on_each_pair's_order": {"agree": 3, "disagree": 0}, "mean_difference": -0.1, "mean_absolute_difference_as_percent_of_the_mean_size": 2.2, "mean_absolute_difference_in_changes_between_members_as_percent_of_their_mean_size": 7.0}, "PBEsol against r²SCAN": {"on_each_member's_sign": {"agree": 2, "disagree": 0}, "on_each_pair's_order": {"agree": 1, "disagree": 0}, "mean_difference": -0.15, "mean_absolute_difference_as_percent_of_the_mean_size": 0.7, "mean_absolute_difference_in_changes_between_members_as_percent_of_their_mean_size": 1.6}}}, {"quantity": "the guest's mean stiffness against being moved alone, as a change in per cent from that of the atom that it replaces", "methods_and_checks": ["Each value is from VASP's force constants in that method, our T-matrix for one defect, and phono3py's Boltzmann equation, with our own sum over the three lowest branches. HSE06 and PBEsol take part of their force constants from r²SCAN, so the three aren't independent. Scattering by free carriers is left out, and for dopants that give them the measured added resistivity is typically four times r²SCAN's. For other impurities r²SCAN's is typically off by a factor of 1.6, either way. Both missed our pass mark of 1.5."], "members": [{"member": "ordered InGaZnO4", "note": "In r²SCAN the guest has moved 0.5 Å off the site of the Ga that it replaces, so it isn't a plain substitution.", "r²SCAN": 28.0, "HSE06": 36.0, "PBEsol": 42.0}, {"member": "GaAs", "note": "It's rough in r²SCAN and HSE06, for a reason that its own record gives.", "r²SCAN": 14.0, "HSE06": 14.0}, {"member": "GaN", "r²SCAN": -50.0, "HSE06": -49.0, "PBEsol": -48.0}], "agreement": {"margin": 2.0, "all methods": {"on_each_member's_sign": {"agree": 3, "disagree": 0}, "on_each_pair's_order": {"agree": 3, "disagree": 0}}, "HSE06 against r²SCAN": {"on_each_member's_sign": {"agree": 3, "disagree": 0}, "on_each_pair's_order": {"agree": 3, "disagree": 0}, "mean_difference": 3.0, "mean_absolute_difference_as_percent_of_the_mean_size": 9.8, "mean_absolute_difference_in_changes_between_members_as_percent_of_their_mean_size": 10.3}, "PBEsol against r²SCAN": {"on_each_member's_sign": {"agree": 2, "disagree": 0}, "on_each_pair's_order": {"agree": 1, "disagree": 0}, "mean_difference": 8.0, "mean_absolute_difference_as_percent_of_the_mean_size": 20.5, "mean_absolute_difference_in_changes_between_members_as_percent_of_their_mean_size": 15.4}}}]}